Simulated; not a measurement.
{"formula": "La3NiGa8Al2", "space_group": "Pmmm", "property": "optical response and colour of a metal", "method": {"name": "r²SCAN", "program": "dft", "known_error": "In our tests on 21 metals, its reflectance near 633 nm missed the measured one by 4 percentage points in the median, but by 19 to 28 in copper, TiN and AuAl₂, and in an earlier test by 38 in VN."}, "notes": ["The spectrum is that of independent particles, without local fields or spin–orbit coupling. The free electrons' damping isn't calculated, but taken as 0.1 eV. The transitions between bands are smeared by 0.1 eV, and their lifetimes, which would smooth peaks and dips, are left out.", "A reflectance is a flat surface's at normal incidence, and the colour is that of its mirror reflection in daylight. They and ε are means over polarisations. The film is free-standing and has that mean ε, and the sunlight is AM1.5G. The sphere is far smaller than the wavelength, and a value for a range is a mean over photon energy.", "r²SCAN misplaces the f levels of La, so the transitions from or to them are unreliable.", "The lowest plasmon is taken as the first energy at which ε₁ rises through zero with an ε₂ under 2, or under 5 if that zero is sharp. The strongest peak of energy loss can lie far higher. Over 8 eV ε₁ often grazes zero, so the plasmon can be many eV wide, and another zero could have counted. Its energy hasn't been tested against measurement."], "values": {"unscreened_plasma_energy_of_free_electrons_eV": 3.25, "least_unscreened_plasma_energy_over_polarisations_eV": 1.92, "polarisation_of_plasmon_and_onset": "along b", "lowest_plasmon_eV": 13.95, "interband_onset_eV": null, "reflectance_percent": {"450 nm": 51, "550 nm": 54, "633 nm": 53, "650 nm": 54}, "permittivity_at_633_nm": {"ε1": 3.7, "ε2": 23}, "interband_ε2": {"0.5 eV": 32, "0.75 eV": 28, "1 eV": 31, "1.25 eV": 31, "1.5 eV": 28, "2 eV": 23, "3 eV": 19, "5 eV": 8.3}, "colour_CIELAB": {"L*": 78, "a*": -1, "b*": 2, "C*": 2}, "sunlight_absorbed_by_an_opaque_piece_percent": 44, "daylight_through_a_10_nm_film_percent": 20, "width_of_hyperbolic_range_eV": 0.0, "absorption_of_a_small_sphere_in_water_um2_per_um3": {"400 to 700 nm": 12, "700 to 1350 nm": 4.2}, "mean_interband_ε2_from_800_to_2500_nm": 30}, "structure": {"cell": {"a": 4.274, "b": 4.318, "c": 15.432}, "sites": [["La", "1a", 0, 0, 0], ["La", "2s", 0.5, 0, 0.2518], ["Ni", "1d", 0.5, 0, 0.5], ["Ga", "2r", 0, 0.5, 0.1586], ["Ga", "2r", 0, 0.5, 0.3174], ["Ga", "2t", 0.5, 0.5, 0.0808], ["Ga", "2t", 0.5, 0.5, 0.4162], ["Al", "2q", 0, 0, 0.4163]], "relaxed_in": "r²SCAN", "starting_structure": "a calculated one, made by putting other elements into a structure from the Materials Project or the Crystallography Open Database and relaxing it with the learned potential PET-OMat"}, "ground_state": {"method": "r²SCAN", "program": "dft", "energy_above_hull_meV_per_atom": 18, "magnetic_order": "none"}, "notes_on_the_results": {"notes": ["The free electrons' plasma energy is 3.25 eV (3.7 along a, 3.8 along b and 1.9 along c). The plasmon is given for light polarised along b, where the crystal conducts best. That polarisation's ε₁ first rises through zero at 0.70 eV, but with an ε₂ of 19 that is too damped to count as a plasmon. The lowest zero that is sharp, or has little loss, is the plasmon at 13.95 eV.", "For light polarised along b, the ε₂ of the transitions between bands is already over 1 at 0.3 eV, the lowest energy that is looked at, so no onset is given. A clear window, in which it stays under 1 just above the plasmon, is looked for only where the plasmon lies under 5 eV.", "At 633 nm, depending on the polarisation, it reflects 54% along a, 51% along b and 55% along c, a contrast of 3 points by the unrounded values.", "The absorption of a small sphere of it in water has no strong, clear peak between 0.5 and 5 eV, but rises to 64 μm² per μm³ by 5 eV. The sphere's plasmon needs ε₁ near −3.5 and a small ε₂.", "From 0.3 eV, the lowest energy that is looked at, to 0.70 eV, ε₁ is negative for one polarisation and positive for another, and that is the widest of several such stretches. But to count as hyperbolic it has to be larger in size than ε₂ in both, and no such range is 0.05 eV wide. Within that stretch it comes nearest at 0.40 eV, where ε is −51 + 59i along a, −62 + 39i along b and 39 + 48i along c."]}, "run_times": {"this_property": ["r²SCAN single point with independent-particle optics (14 atoms, 196 k-points, 98-point k-mesh for the optics, 205 bands, k·p interpolation between the k-points): 2.5 min on 4 vCPUs (AMD EPYC)."]}}